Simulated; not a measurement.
{"formula": "ScRuGe", "space_group": "Pnma", "property": "orbital make-up of the electronic states", "method": {"name": "r²SCAN, with Löwdin's projections of the states", "program": "our DFT code", "known_error": "In our tests on 61 crystals, our DFT code and VASP agreed within 0.05 eV on a centre and 1 point on a share nine times in ten, but another choice of orbitals often changes a share by 10 to 60% of itself, and typically moves a centre by 0.1 eV, or by 0.3 for an early metal's d and 0.7 for a metal's p."}, "notes": ["Our DFT code projects the states on free atoms' orbitals, made orthogonal by Löwdin's method, and our own script averages over energy, so counts and shares are approximate.", "A shell's centre is the mean energy of the middle 80% of its filled states, over all its element's atoms, and its marks are the means around their 10% and 90% points. Its count includes its share of the bonds, so a formally empty shell has one too.", "Energies are from the Fermi level, and states are counted down to −12 eV, or −17 for Sc 3d, Ge 4s and Ge 4p. A shell may have gaps between its marks, so its centre is a mean and needn't be a level. Weight in a distant band can pull a mark far out, and the centre too.", "Densities of states are of both spins, and are converged to about 5%, except beside narrow peaks and in dips. Those at the Fermi level are averaged over about 0.1 eV, so beside a steep edge they take in its tail.", "The rest of the states lies in shells that aren't named, such as most elements' outer s, or in no orbital, as between the atoms. Most metals' empty p shells aren't projected on, so their neighbours' counts and shares take in part of that weight.", "The d shell of Sc is wide enough to take in part of the neighbours' states, so its weight in the filled states and at the Fermi level can be too high."], "values": {"filled_shells": {"Sc 3d": {"electrons_per_atom": 1.8, "centre_eV": -1.89, "lower_mark_eV": -5.8, "upper_mark_eV": -0.2}, "Ru 4d": {"electrons_per_atom": 7.5, "centre_eV": -2.17, "lower_mark_eV": -4.3, "upper_mark_eV": -0.6}, "Ge 4s": {"electrons_per_atom": 1.3, "centre_eV": -9.2, "lower_mark_eV": -9.9, "upper_mark_eV": -6.0}, "Ge 4p": {"electrons_per_atom": 3.0, "centre_eV": -3.32, "lower_mark_eV": -4.8, "upper_mark_eV": -0.8}}, "states_at_the_fermi_level_per_eV_per_atom": 0.86, "mean_states_per_eV_per_atom_in_ranges_from_the_fermi_level": {"−1.5 to 0 eV": 0.97, "−0.3 to 0 eV": 0.89, "0 to 0.3 eV": 0.54, "0 to 1.5 eV": 0.47}, "shares_at_the_fermi_level_percent": {"Ru 4d": 37, "Sc 3d": 35, "Ge 4p": 20, "Ge 4s": 1, "the rest": 7}, "states_at_the_fermi_level_per_eV_per_atom_of_its_element": {"Sc 3d": 0.91, "Ru 4d": 0.95, "Ge 4s": 0.029, "Ge 4p": 0.53}}, "structure": {"cell": {"a": 6.686, "b": 4.243, "c": 7.081}, "sites": [["Sc", "4c", 0.0072, 0.25, 0.1923], ["Ru", "4c", 0.3433, 0.25, 0.9424], ["Ge", "4c", 0.2123, 0.25, 0.6118]], "relaxed_in": "r²SCAN", "starting_structure": "a calculated one from the Alexandria database"}, "ground_state": {"method": "r²SCAN", "program": "our DFT code", "energy_above_hull_meV_per_atom": 77, "magnetic_order": "none"}, "notes_on_the_results": {"notes": ["Within 1.5 eV of the Fermi level the density of states, per eV and atom and averaged over about 0.1 eV, is highest (1.42) at the lower end of that range. Within 1.5 eV of the Fermi level it is lowest (0.26) at +0.60 eV.", "The remaining notes are on the crystal's structure and ground state.", "The crystal lies 77 meV per atom above another structure of this formula, one from the Materials Project in space group P-62m."]}, "run_times": {"this_property": ["Our DFT code, r²SCAN single point with density of states (12 atoms, 270 k-points, 1,600-point k-mesh for the density of states): 56 s on 16 vCPUs (Intel Xeon)."]}}